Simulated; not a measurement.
{"material": "amorphous Ti₀.₈Hf₀.₂O₂ on 4H-SiC", "family": "amorphous insulators on GaN and silicon carbide", "design": {"channel": "4H-SiC", "host": "Ti", "guest": "Hf", "share": 0.2, "nitrogen": 0}, "what": "one cell of amorphous Ti₀.₈Hf₀.₂O₂", "formula": "Hf7Ti28O70", "method": "Quenched from the melt with the learned potential PET-MAD, which also gave the vibrations, and relaxed with its cell in r²SCAN (our DFT code). The gap with vibrations is from one snapshot, so its difference from the gap at rest is noisy. A gap is at Γ. It passes over one filled level for every 20 anions, and up to as many empty ones that are spread over fewer than ten atoms. The number of empty levels that are passed over is 2 in r²SCAN, 1 in HSE06, and in dielectric-dependent PBE0 1 at rest and 1 in the snapshot. So those four gaps may not all end on the same level. With 1 empty level passed over in each, and the same filled ones, the gaps would be 3.41, 4.61, 5.19 and 4.95 eV. Our DFT code is version 0.2.0, and VASP is version 6.6.1, in our patched build r10. PET-MAD gives forces in two ways, as the gradient of its energy and by a quicker direct prediction, which needn't agree with it. This cell was quenched with the gradient, and the glasses in the method's own check against measurements with the direct forces. The optical permittivity is from r²SCAN in VASP.", "check_against_measurements": {"summary": "Barriers for holes were compared with 18 photoemission values from three groups, mostly of simple oxides on GaN. A change of insulator within one group's values was 0.63 eV off, against 1.03 eV for predicting no change, but among the metal oxides alone it was hardly better than predicting no change. Barriers for electrons failed the same check (1.6 eV off, no better than no change), and oxynitrides, the interface's own dipole and the other properties are unchecked.", "properties": {"barrier for holes": {"bar": "missed, with an error in a change of 0.63 eV, where 0.5 was allowed and predicting no change gives 1.03", "least_change_taken_as_resolved": "0.65 eV"}}, "failed": {"barrier for electrons": "an error in a change of 1.63 eV, against a bar of 0.50 and 1.60 for predicting no change"}}, "known_limit": "Against 12 measured cases on GaN and SiC, ten of this method's conduction edges were within about 0.8 eV, as often high as low. MgO's was about 3 eV too low, and that of an oxide of Al and Ti 1.5 eV too high. So a change in the barrier for electrons between insulators was no better than predicting none.", "caveats": ["By our own rule, a cell is partly crystallised if its cations' strongest Bragg peak is over half a perfect crystal's. Glassy ones have 0.15 to 0.4 of it, and some lie between.", "The hybrid's gaps of these glasses can miss those of real films by about 2 eV either way. Silica's is 9.9 eV against a measured 8.9 (Afanas'ev and Stesmans, 2000), and MgO's barriers on GaN are 2.3 eV for holes and 0.1 for electrons, against a measured 1.2 and 2.8 (Supardan and colleagues, 2019)."], "quench_ps": 14.1, "partly_crystallised": false, "density_g_cm3": 4.193, "optical_permittivity_zz": 4.342, "gap_ev": {"r2scan": 3.455, "hse06": 4.609, "dielectric_dependent_pbe0": 5.19, "dielectric_dependent_pbe0_with_vibrations": 4.953}, "cations": {"Hf": {"anions_around": 6.286, "median_bond_angstrom": 2.118}, "Ti": {"anions_around": 5.214, "median_bond_angstrom": 1.92}}, "largest_force_left_ev_angstrom": 0.208, "structure_from_learned_potential": {"lattice_angstrom": [[11.363, 0.0, 0.0], [0.0, 11.363, 0.0], [0.0, 0.0, 11.363]], "sites_fractional": [["O", 0.3912, 0.267, 0.026], ["Ti", 0.5298, 0.3811, 0.3929], ["Ti", 0.8741, 0.8886, 0.1701], ["O", 0.4053, 0.4963, 0.0349], ["Hf", 0.1606, 0.6673, 0.2927], ["O", 0.1279, 0.4672, 0.9581], ["O", 0.3523, 0.0733, 0.1225], ["Hf", 0.3011, 0.8672, 0.4776], ["O", 0.3068, 0.8648, 0.8166], ["O", 0.2677, 0.7343, 0.6067], ["Ti", 0.04, 0.1099, 0.0677], ["O", 0.552, 0.8852, 0.2066], ["O", 0.6786, 0.5845, 0.0757], ["Ti", 0.6116, 0.2426, 0.68], ["O", 0.2557, 0.3252, 0.8075], ["O", 0.3433, 0.6864, 0.2399], ["O", 0.2272, 0.0615, 0.4358], ["O", 0.4121, 0.1411, 0.3284], ["O", 0.2518, 0.2055, 0.601], ["Ti", 0.2953, 0.1335, 0.9821], ["O", 0.241, 0.5537, 0.4235], ["O", 0.1639, 0.2412, 0.0172], ["Ti", 0.0179, 0.1977, 0.3248], ["O", 0.5012, 0.3569, 0.2322], ["O", 0.5267, 0.5341, 0.3938], ["O", 0.6121, 0.5273, 0.8603], ["O", 0.716, 0.2769, 0.8011], ["Ti", 0.2783, 0.0575, 0.2707], ["O", 0.4356, 0.6525, 0.8486], ["O", 0.498, 0.7288, 0.0444], ["O", 0.2051, 0.5006, 0.207], ["Ti", 0.0475, 0.5769, 0.8651], ["Ti", 0.4066, 0.8039, 0.1727], ["Ti", 0.569, 0.6708, 0.4701], ["O", 0.0361, 0.858, 0.7553], ["O", 0.2235, 0.956, 0.6361], ["O", 0.7277, 0.1664, 0.5896], ["O", 0.1195, 0.098, 0.2281], ["Ti", 0.2294, 0.4012, 0.3372], ["O", 0.7503, 0.8379, 0.0453], ["Ti", 0.5093, 0.5427, 0.7408], ["O", 0.3729, 0.3353, 0.445], ["O", 0.1185, 0.6253, 0.7175], ["O", 0.5776, 0.0821, 0.7498], ["O", 0.0046, 0.6158, 0.3528], ["O", 0.9141, 0.6249, 0.937], ["Ti", 0.1195, 0.0911, 0.5919], ["Hf", 0.4074, 0.9987, 0.714], ["O", 0.7102, 0.7029, 0.4064], ["O", 0.7704, 0.0152, 0.1885], ["Ti", 0.2224, 0.5723, 0.5864], ["Ti", 0.3448, 0.3317, 0.6788], ["O", 0.9379, 0.1935, 0.168], ["O", 0.9157, 0.8878, 0.3213], ["Ti", 0.1493, 0.8462, 0.0203], ["Ti", 0.7981, 0.6796, 0.0482], ["O", 0.1394, 0.4249, 0.5746], ["Ti", 0.6516, 0.9677, 0.8287], ["O", 0.9855, 0.9521, 0.0696], ["O", 0.9566, 0.1936, 0.9356], ["Ti", 0.4353, 0.8068, 0.9052], ["Ti", 0.7644, 0.2736, 0.4822], ["O", 0.1615, 0.7954, 0.4069], ["O", 0.3484, 0.5034, 0.6543], ["O", 0.3139, 0.8431, 0.0387], ["Ti", 0.5336, 0.5771, 0.9931], ["Ti", 0.1785, 0.7901, 0.741], ["O", 0.4519, 0.7751, 0.4575], ["O", 0.7269, 0.0669, 0.9434], ["Hf", 0.2658, 0.4031, 0.0694], ["O", 0.984, 0.0078, 0.5836], ["O", 0.6189, 0.3477, 0.5393], ["Ti", 0.3666, 0.1542, 0.4897], ["Hf", 0.0854, 0.3037, 0.8598], ["O", 0.7765, 0.9122, 0.7479], ["Hf", 0.7547, 0.1954, 0.2105], ["Ti", 0.4511, 0.2217, 0.1741], ["Ti", 0.9117, 0.8873, 0.6603], ["O", 0.5421, 0.936, 0.9655], ["O", 0.8775, 0.373, 0.5406], ["O", 0.1162, 0.7699, 0.1488], ["O", 0.3235, 0.9096, 0.2885], ["Ti", 0.0161, 0.3349, 0.606], ["O", 0.8581, 0.1857, 0.3672], ["O", 0.0569, 0.2058, 0.7114], ["Ti", 0.787, 0.2131, 0.9269], ["O", 0.1366, 0.7284, 0.9077], ["O", 0.9005, 0.7696, 0.5594], ["O", 0.5203, 0.8682, 0.7669], ["O", 0.4239, 0.0032, 0.5356], ["Hf", 0.8821, 0.7296, 0.3897], ["O", 0.0469, 0.2052, 0.4916], ["O", 0.6768, 0.2966, 0.3377], ["O", 0.2848, 0.2986, 0.2222], ["O", 0.0804, 0.342, 0.325], ["O", 0.7527, 0.287, 0.0602], ["O", 0.3485, 0.1012, 0.8409], ["O", 0.4528, 0.1989, 0.628], ["Ti", 0.6287, 0.9663, 0.1026], ["O", 0.5796, 0.6201, 0.6242], ["O", 0.4961, 0.3715, 0.7392], ["O", 0.1664, 0.0218, 0.989], ["O", 0.8663, 0.7169, 0.1868], ["O", 0.5889, 0.1315, 0.1524], ["O", 0.9999, 0.4282, 0.7719]]}, "structure_after_r2scan": {"lattice_angstrom": [[11.31, 0.113, 0.334], [0.113, 11.34, -0.351], [0.334, -0.351, 11.477]], "sites_fractional": [["O", 0.398, 0.2565, 0.0179], ["Ti", 0.5028, 0.3669, 0.3961], ["Ti", 0.867, 0.8895, 0.1735], ["O", 0.405, 0.4928, 0.0145], ["Hf", 0.1624, 0.6676, 0.288], ["O", 0.1126, 0.468, 0.9711], ["O", 0.3542, 0.0695, 0.1219], ["Hf", 0.2987, 0.8667, 0.4701], ["O", 0.3035, 0.8557, 0.8116], ["O", 0.2658, 0.7281, 0.6006], ["Ti", 0.0375, 0.1074, 0.0753], ["O", 0.5476, 0.8886, 0.1938], ["O", 0.6716, 0.58, 0.0511], ["Ti", 0.62, 0.2536, 0.7061], ["O", 0.2477, 0.3388, 0.828], ["O", 0.3495, 0.6841, 0.2336], ["O", 0.2322, 0.0538, 0.4414], ["O", 0.408, 0.1413, 0.3206], ["O", 0.2913, 0.1862, 0.6255], ["Ti", 0.2931, 0.1273, 0.9885], ["O", 0.2201, 0.5536, 0.4256], ["O", 0.1593, 0.2367, 0.0181], ["Ti", 0.0137, 0.2051, 0.3366], ["O", 0.5006, 0.3528, 0.2366], ["O", 0.5104, 0.5201, 0.426], ["O", 0.6198, 0.5085, 0.8332], ["O", 0.7207, 0.2733, 0.8228], ["Ti", 0.2768, 0.0552, 0.273], ["O", 0.4526, 0.6502, 0.8327], ["O", 0.5042, 0.7284, 0.0264], ["O", 0.2086, 0.5021, 0.199], ["Ti", 0.0496, 0.5735, 0.8719], ["Ti", 0.4095, 0.7981, 0.1613], ["Ti", 0.5653, 0.6665, 0.4694], ["O", 0.0289, 0.8446, 0.7435], ["O", 0.2263, 0.9522, 0.6351], ["O", 0.7307, 0.1877, 0.5922], ["O", 0.1196, 0.1002, 0.2352], ["Ti", 0.2224, 0.4018, 0.3282], ["O", 0.7525, 0.8417, 0.044], ["Ti", 0.5427, 0.5178, 0.7025], ["O", 0.3345, 0.3418, 0.4215], ["O", 0.1307, 0.6136, 0.7215], ["O", 0.5572, 0.0981, 0.7424], ["O", 0.001, 0.6188, 0.3346], ["O", 0.9092, 0.6267, 0.9342], ["Ti", 0.1278, 0.0892, 0.5886], ["Hf", 0.39, 0.9899, 0.711], ["O", 0.7047, 0.6853, 0.3924], ["O", 0.7641, 0.0196, 0.1953], ["Ti", 0.2383, 0.5645, 0.5851], ["Ti", 0.3279, 0.3385, 0.6899], ["O", 0.934, 0.1902, 0.1822], ["O", 0.9045, 0.8901, 0.3215], ["Ti", 0.1493, 0.8428, 0.0275], ["Ti", 0.7882, 0.6804, 0.0454], ["O", 0.1731, 0.4065, 0.605], ["Ti", 0.6362, 0.984, 0.818], ["O", 0.9842, 0.9503, 0.0757], ["O", 0.9544, 0.1842, 0.9465], ["Ti", 0.439, 0.8013, 0.8939], ["Ti", 0.7623, 0.308, 0.5069], ["O", 0.1601, 0.7961, 0.4102], ["O", 0.3725, 0.4991, 0.6449], ["O", 0.3149, 0.8327, 0.0331], ["Ti", 0.5318, 0.5719, 0.9645], ["Ti", 0.1753, 0.78, 0.7411], ["O", 0.452, 0.7751, 0.4524], ["O", 0.717, 0.0668, 0.9468], ["Hf", 0.2664, 0.4005, 0.0572], ["O", 0.9955, 0.007, 0.5845], ["O", 0.6508, 0.3983, 0.614], ["Ti", 0.3907, 0.148, 0.4861], ["Hf", 0.076, 0.3008, 0.8719], ["O", 0.771, 0.9326, 0.7386], ["Hf", 0.7494, 0.1996, 0.2321], ["Ti", 0.4467, 0.2202, 0.1665], ["Ti", 0.9112, 0.89, 0.653], ["O", 0.5439, 0.9355, 0.9582], ["O", 0.8986, 0.3831, 0.5538], ["O", 0.1156, 0.7706, 0.1546], ["O", 0.3227, 0.9063, 0.2836], ["Ti", 0.0298, 0.3376, 0.62], ["O", 0.8555, 0.2047, 0.3834], ["O", 0.0668, 0.2065, 0.7161], ["Ti", 0.7849, 0.2077, 0.9455], ["O", 0.13, 0.7284, 0.9085], ["O", 0.8882, 0.7763, 0.5478], ["O", 0.5184, 0.8764, 0.7583], ["O", 0.4356, 0.0054, 0.5367], ["Hf", 0.8731, 0.7296, 0.3777], ["O", 0.0648, 0.2079, 0.4979], ["O", 0.669, 0.3092, 0.3689], ["O", 0.2815, 0.2985, 0.2037], ["O", 0.0698, 0.3488, 0.3316], ["O", 0.7534, 0.2833, 0.0837], ["O", 0.3323, 0.0981, 0.8405], ["O", 0.4997, 0.2517, 0.5252], ["Ti", 0.6294, 0.9699, 0.0951], ["O", 0.59, 0.6401, 0.6223], ["O", 0.4748, 0.3393, 0.7483], ["O", 0.1694, 0.0134, 0.0004], ["O", 0.8522, 0.7173, 0.1839], ["O", 0.5898, 0.1341, 0.1569], ["O", 0.0, 0.4248, 0.7821]]}, "run_times": ["r²SCAN and HSE06 on the channel's crystal in our DFT code (8 atoms): 8 s on 16 vCPUs (Intel Xeon).", "melt and quench of the insulator on the channel with PET-MAD, 10 runs (270 atoms): 1,122 to 3,413 s each on 16 vCPUs (AMD EPYC, Intel Xeon).", "r²SCAN relaxation of the stack in our DFT code, 10 runs (366 atoms): 233 to 692 s each on 16 vCPUs (AMD EPYC, Intel Xeon).", "melt, quench and vibrations of the glass with PET-MAD, on its energy's gradient, 6 runs (105 atoms): 3,963 to 4,126 s each on 4 vCPUs (AMD EPYC).", "r²SCAN relaxation of the glass in our DFT code, 6 runs (105 atoms): 159 to 551 s each on 16 vCPUs (AMD EPYC, Intel Xeon).", "levels of the glass in our DFT code, once with HSE06 and twice with dielectric-dependent PBE0, 6 runs (105 atoms): 315 to 553 s each on 16 vCPUs (AMD EPYC, Intel Xeon)."]}